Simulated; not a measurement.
{"formula": "AgAuTeSe3", "space_group": "P2_1/m", "property": "optical response and colour of a metal", "method": {"name": "r²SCAN+rVV10", "program": "dft", "known_error": "In our tests on 21 metals, its reflectance near 633 nm missed the measured one by 4 percentage points in the median, but by 19 to 28 in copper, TiN and AuAl₂, and in an earlier test by 38 in VN."}, "notes": ["The spectrum is that of independent particles, without local fields or spin–orbit coupling. The free electrons' damping isn't calculated, but taken as 0.1 eV. The transitions between bands are smeared by 0.1 eV, and their lifetimes, which would smooth peaks and dips, are left out.", "A reflectance is a flat surface's at normal incidence, and the colour is that of its mirror reflection in daylight. They and ε are means over polarisations. The film is free-standing and has that mean ε, and the sunlight is AM1.5G. The sphere is far smaller than the wavelength, and a value for a range is a mean over photon energy.", "The remaining notes are on the crystal's structure and ground state.", "r²SCAN+rVV10 puts Cu's and Ag's filled d levels too high, so such a compound's gap is typically 0.6 to 1.1 eV too narrow, and can close."], "structure": {"cell": {"a": 4.437, "b": 7.856, "c": 8.646, "beta": 96.69}, "sites": [["Ag", "2e", 0.4893, 0.25, 0.6482], ["Au", "2a", 0, 0, 0], ["Te", "2e", 0.3828, 0.25, 0.9502], ["Se", "2e", 0.3977, 0.25, 0.35], ["Se", "4f", 0.0628, 0.0102, 0.2923]], "relaxed_in": "r²SCAN+rVV10", "starting_structure": "a calculated one, made by putting other elements into a structure from the Materials Project or the Crystallography Open Database and relaxing it with the learned potential PET-OMat"}, "values": {"unscreened_plasma_energy_of_free_electrons_eV": null, "polarisation_of_plasmon_and_onset": "none, as they are those of the mean ε", "lowest_plasmon_eV": null, "interband_onset_eV": 0.67, "reflectance_percent": {"450 nm": 47, "550 nm": 44, "633 nm": 45, "650 nm": 45}, "permittivity_at_633_nm": {"ε1": 9.4, "ε2": 15}, "interband_ε2": {"0.5 eV": 0.03, "0.75 eV": 2.3, "1 eV": 8.4, "1.25 eV": 15, "1.5 eV": 21, "2 eV": 15, "3 eV": 14, "5 eV": 7.9}, "colour_CIELAB": {"L*": 73, "a*": 2, "b*": -1, "C*": 2}, "sunlight_absorbed_by_an_opaque_piece_percent": 54, "daylight_through_a_10_nm_film_percent": 28, "width_of_hyperbolic_range_eV": 0.0, "absorption_of_a_small_sphere_in_water_um2_per_um3": {"400 to 700 nm": 14, "700 to 1350 nm": 2.8}, "mean_interband_ε2_from_800_to_2500_nm": 9.6}, "ground_state": {"method": "r²SCAN+rVV10", "program": "dft", "energy_above_hull_meV_per_atom": 36, "magnetic_order": "none"}, "notes_on_the_results": {"notes": ["In this method it is a semimetal, whose few free carriers depend on how the Fermi level is smeared. Their plasma energy comes out about 0.4 eV (0.4 at 21° from c, 0.4 along b and 0.3 at 28° from a), which is too rough to count as a value, and the plasmon gets none either.", "Up to 8 eV, the mean ε₂ of the transitions between bands has local peaks of 23 at 1.6 eV and 8.8 at 4.6 eV. It first reaches 1 at 0.67 eV.", "At 633 nm, depending on the polarisation, the reflectance runs from 40 to 49%, a contrast of 9 points.", "The absorption of a small sphere of it in water has no strong, clear peak between 0.5 and 5 eV, but rises to 54 μm² per μm³ by 5 eV. The sphere's plasmon needs ε₁ near −3.5 and a small ε₂.", "From 4.69 eV to 7.30 eV, ε₁ is negative for one polarisation and positive for another, and that is the widest of several such stretches. But to count as hyperbolic it has to be larger in size than ε₂ in both, and no such range is 0.05 eV wide. Within that stretch it comes nearest at 6.24 eV, where ε is −1.0 + 5.2i along b and 0.75 + 5.2i at 16° from a."]}, "run_times": {"this_property": ["r²SCAN+rVV10 single point with independent-particle optics (12 atoms, 224 k-points, 83 empty bands): 57 min on 16 vCPUs (AMD EPYC)."]}}